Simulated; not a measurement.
{"series": "RhCp(CO)2* + O* → Rh(cyclo[CCHCHCHCH])(CO)2* + OH* (Cp is cyclopentadienyl, C5H5) on Rh(211)", "what_changes": "the layer that covers the face", "about": "These values are gathered from the members' own records, and the series may have further members that aren't given here. A pair of members is compared in the methods that have both. The methods disagree on it if two put it in opposite orders, each by more than any stated margin, and it's otherwise too close to tell if one is within that margin. Signs are counted likewise. A percentage is null where the mean size is within the margin. Agreement between methods doesn't show that they're right.", "quantities": [{"quantity": "the top above the reactants, in eV", "methods_and_checks": ["Plane-wave PAW DFT. rev-vdW-DF2 made the structures and vibrations, from starts that learned potentials proposed, and r²SCAN+rVV10, optB88-vdW and RPBE are single points on those structures. optB88-vdW is close kin to rev-vdW-DF2, so their agreement shows little. RPBE has no dispersion, so it binds large fragments too weakly, to the slab and to each other. A star marks what is adsorbed. Energies are electronic, with no zero-point energy unless they say so. PET-MAD ran with D3 dispersion. A covered cell keeps its whole layer, and no barrier to getting through that is counted. Against 15 barriers of small molecules on Ru, Rh, Ir and NiAl, derived from measurements (three are those of functionals that match molecular beams, one of them RPBE), the mean absolute error was 0.41 eV (46% of the mean size) in rev-vdW-DF2, 0.50 (55%) in r²SCAN+rVV10, 0.35 (39%) in optB88-vdW and 0.16 (18%) in RPBE. On average rev-vdW-DF2 put the 7 from the gas 0.56 eV (77%) too low, the 5 splittings on the surface 0.29 eV (31%) too low and the 3 recombinations 0.28 eV (22%) too high. In rev-vdW-DF2, 29 differences between them of over 0.2 eV (0.87 on average) were 58% off, and 86% had the right sign. So rev-vdW-DF2 missed our pass mark (0.2 eV and 25%, with differences under 50% off and 85% right in sign). RPBE met it. Trends between faces are barely tested. No measured case had a halogen, a precursor or a large ligand, or was on Mo or a silicide. That check is of clean faces. Among spectators only two values were checked, water's binding among O on Ru and CO's barrier to burning among O on Rh (with 0.44 of a layer, against the measured 0.5), and the mean absolute error was 0.18 eV (20% of the mean size) in rev-vdW-DF2, 0.33 (37%) in r²SCAN+rVV10, 0.18 (21%) in optB88-vdW and 0.27 (30%) in RPBE. These are too few for a pass."], "members": [{"member": "none", "rev-vdW-DF2": 1.53, "r²SCAN+rVV10": 1.54, "optB88-vdW": 1.61, "RPBE": 2.03}, {"member": "O*, 14 in the cell, or 7.9 a nm²", "note": "Its own record lists doubts. ", "rev-vdW-DF2": 1.57, "r²SCAN+rVV10": 1.75, "optB88-vdW": 1.69, "RPBE": 1.9}], "agreement": {"margin": 0.05, "all methods but RPBE": {"on_each_member's_sign": {"agree": 2, "disagree": 0}, "on_each_pair's_order": {"agree": 0, "disagree": 0, "too_close_to_tell": 1}}, "all methods": {"on_each_member's_sign": {"agree": 2, "disagree": 0}, "on_each_pair's_order": {"agree": 0, "disagree": 1}}, "r²SCAN+rVV10 against rev-vdW-DF2": {"on_each_member's_sign": {"agree": 2, "disagree": 0}, "on_each_pair's_order": {"agree": 0, "disagree": 0, "too_close_to_tell": 1}, "mean_difference": 0.095, "mean_absolute_difference_as_percent_of_the_mean_size": 6.1, "mean_absolute_difference_in_changes_between_members_as_percent_of_their_mean_size": null}, "optB88-vdW against rev-vdW-DF2": {"on_each_member's_sign": {"agree": 2, "disagree": 0}, "on_each_pair's_order": {"agree": 0, "disagree": 0, "too_close_to_tell": 1}, "mean_difference": 0.1, "mean_absolute_difference_as_percent_of_the_mean_size": 6.5, "mean_absolute_difference_in_changes_between_members_as_percent_of_their_mean_size": null}, "RPBE against rev-vdW-DF2": {"on_each_member's_sign": {"agree": 2, "disagree": 0}, "on_each_pair's_order": {"agree": 0, "disagree": 0, "too_close_to_tell": 1}, "mean_difference": 0.415, "mean_absolute_difference_as_percent_of_the_mean_size": 26.8, "mean_absolute_difference_in_changes_between_members_as_percent_of_their_mean_size": null}}}]}